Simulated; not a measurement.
{"formula": "MnTiO4", "space_group": "P2_1/c", "property": "lattice thermal conductivity", "of": {"temperature_K": 300}, "method": {"name": "the phonons' Boltzmann equation with three-phonon, four-phonon and isotope scattering but none by spins, and wave-like tunnelling between branches, on forces from r²SCAN+U", "program": "The DFT code, phono3py 4.13 and FourPhonon 1.3, with our own scripts for the force constants", "known_error": "In our test of r²SCAN near 300 K on 44 crystals that are bonded in three dimensions, it lay typically 13% above single crystals' measured values and 50% above polycrystals', and one in ten was off by a factor of 2. None of those was a metal or a magnet, or held hydrogen."}, "notes": ["The conductivity is a mean over directions, for the perfect lattice as it is at 0 K, whether or not that survives to this temperature.", "The force constants were fitted to the forces in 58 randomly displaced supercells, with Born charges found by perturbation theory with PBEsol+U, on the crystal as relaxed in that, with a U of 3.9 eV on Mn.", "The forces are those of the antiferromagnetic state that was calculated, at 0 K. Heat that the spins carry is left out, and so is their scattering of phonons. That scattering would lower the lattice's part, above all where the spins are disordered. In our test at 300 K, MnF₂, MnO and MnTe, and NiO and Fe₂O₃ with a U, came out at 0.7 to 1.4 times their measured conductivities, but Cr₂O₃ at 3.4 times.", "The strongest bonds set the cubic forces' share, which says little of a loosely held atom.", "The carriers' medians are weighted by the heat that each mode carries, and that of the free path needn't be the product of the other two. These medians follow whichever modes still carry the heat, so more scattering can raise them.", "Branches are counted from the lowest at each wavevector.", "The phonons' mesh has 729 wavevectors, and a listed mode's share of the heat is that of all its equivalent wavevectors together. The modes nearest Γ also stand for the longer waves that the mesh misses, so their shares, and those of the lowest frequencies, depend on the mesh.", "Tunnelling between branches is in the conductivity, and is left out of the shares of the heat and of the medians.", "The crystal is taken as perfectly ordered, and any mixing of its elements on one kind of site, as in a solid solution, would usually lower the conductivity, and greatly if their masses differ widely.", "The heat capacity and the diffusivity too are the vibrations' alone.", "Wavevectors q are in the reciprocal axes of the conventional cell.", "The remaining notes are on the crystal's structure and ground state.", "In our tests on oxides, the gap in r²SCAN with a U missed measured ones by 0.5 eV on average, and was about as often too wide as too narrow.", "r²SCAN+U can choose the wrong magnetic order, or give one to a crystal that really has none."], "values": {"conductivity_W_per_m_K": 14, "conductivity_by_axis_W_per_m_K": {"a": 13, "b": 12, "c": 15}, "principal_conductivities_W_per_m_K": [12, 12, 18], "isotopically_pure_conductivity_W_per_m_K": 14, "conductivity_in_100_nm_grains_W_per_m_K": 9.6, "conductivity_by_axis_within_one_100_nm_grain_W_per_m_K": {"a": 8.9, "b": 8.1, "c": 10}, "frequency_below_which_heat_is_carried_in_100_nm_grains_cm-1": {"50%": 162, "90%": 317}, "percent_of_heat_by_the_lowest_three_branches_in_100_nm_grains": 50, "lattice_thermal_diffusivity_mm2_per_s": 4.8, "isochoric_heat_capacity_MJ_per_m3_K": 3.02, "heat_carriers": {"median_free_path_nm": 32, "median_speed_km_per_s": 4.6, "median_lifetime_ps": 5.8, "percent_of_heat_capacity_that_carries_half_the_heat": 1.1}, "frequency_below_which_heat_is_carried_cm-1": {"50%": 113, "90%": 285}, "percent_of_heat_by_frequency_cm-1": {"0 to 50": 17, "50 to 100": 26, "100 to 150": 20, "150 to 200": 10, "200 to 250": 11, "250 to 300": 7, "300 to 350": 4, "over 350": 4}, "percent_of_heat_by_branch": {"1": 30, "2": 17, "3": 18, "4": 2, "5": 4, "6": 5, "7 to 36": 23}, "modes_that_carry_the_most_heat": [{"branch": 3, "at": "q = (0, 0, 1/9)", "equivalent_wavevectors": 2, "frequency_cm-1": 73, "speed_km_per_s": 9.7, "lifetime_ps": 29, "percent_of_heat": 3.2}, {"branch": 1, "at": "q = (0, 1/9, 0)", "equivalent_wavevectors": 2, "frequency_cm-1": 43, "speed_km_per_s": 5.1, "lifetime_ps": 80, "percent_of_heat": 3.0}, {"branch": 3, "at": "q = (1/9, 0, 0)", "equivalent_wavevectors": 2, "frequency_cm-1": 74, "speed_km_per_s": 9.8, "lifetime_ps": 26, "percent_of_heat": 2.9}, {"branch": 1, "at": "q = (0, 0, 1/9)", "equivalent_wavevectors": 2, "frequency_cm-1": 38, "speed_km_per_s": 5.0, "lifetime_ps": 78, "percent_of_heat": 2.2}, {"branch": 1, "at": "q = (1/9, 0, −1/9)", "equivalent_wavevectors": 2, "frequency_cm-1": 44, "speed_km_per_s": 5.2, "lifetime_ps": 65, "percent_of_heat": 2.1}, {"branch": 1, "at": "q = (1/9, 1/9, −1/9)", "equivalent_wavevectors": 4, "frequency_cm-1": 38, "speed_km_per_s": 3.3, "lifetime_ps": 80, "percent_of_heat": 2.0}, {"branch": 1, "at": "q = (1/9, 0, 0)", "equivalent_wavevectors": 2, "frequency_cm-1": 36, "speed_km_per_s": 4.8, "lifetime_ps": 69, "percent_of_heat": 1.9}, {"branch": 3, "at": "q = (1/9, 1/9, 0)", "equivalent_wavevectors": 4, "frequency_cm-1": 107, "speed_km_per_s": 9.3, "lifetime_ps": 8.8, "percent_of_heat": 1.7}], "heat_capacity_weighted_anharmonic_linewidth_percent_of_frequency": 1.9, "cubic_forces_at_classical_thermal_displacements_percent_of_harmonic": 14, "four_phonon_percent_of_heat_carrying_phonons_scattering": 7, "tunnelling_percent_of_conductivity": 5}, "structure": {"cell": {"a": 5.368, "b": 4.506, "c": 5.353, "beta": 113.8}, "sites": [["Mn", "2a", 0, 0, 0], ["Ti", "2d", 0.5, 0, 0.5], ["O", "4e", 0.1473, 0.2012, 0.3433], ["O", "4e", 0.3423, 0.6856, 0.6452]], "relaxed_in": "r²SCAN+U (U = 1.7 eV on Mn and 1.4 eV on Ti)", "starting_structure": "a calculated one from the Alexandria database"}, "ground_state": {"method": "r²SCAN+U", "program": "dft", "energy_above_hull_meV_per_atom": 18, "magnetic_order": "antiferromagnetic"}, "notes_on_the_results": {"notes": ["The direction of the lowest principal value lies along b.", "The conductivity would be 7% higher without four-phonon scattering, and unchanged in the relaxation-time approximation.", "Our own correction for the longest sound waves, which phono3py's mesh samples poorly, gives 13% of the conductivity.", "The grains' walls are taken to scatter every phonon. The conductivity in grains includes 0.66 W/(m K) of tunnelling, which was calculated again with the walls' scattering added to the modes' widths. The values by axis within one grain include tunnelling.", "Tunnelling isn't calculated again for the mean values without four-phonon scattering and with one isotope of each element, but is held at 0.66 W/(m K).", "By the fitted force constants, the lowest optical mode at Γ is 135 cm⁻¹, with 66% of its kinetic energy on Ti and 28% on Mn; and the lowest mode of the waves that double the cell, at q = (1/2, 1/2, 1/2), is 107 cm⁻¹, with 84% of its kinetic energy on Ti. A mode can be low because its atoms are heavy, so these shares needn't show which atom is held most loosely.", "A separate calculation of its harmonic spectrum, by frozen waves, found no imaginary mode at its own wavevectors."]}, "run_times": {"this_property": ["Drawing of randomly displaced supercells: 3 s on 4 vCPUs (AMD EPYC).", "r²SCAN+U single point, 62 runs (spin-polarised): from 31 s (72 atoms, 12 k-points) to 1.9 min (72 atoms, 36 k-points) on 16 vCPUs (AMD EPYC), summing to 62 min.", "PBEsol+U single point, 2 runs (24 atoms, spin-polarised): 12 s (50 k-points) and 22 s (160 k-points) on 4 vCPUs.", "PBEsol+U single point (24 atoms, 192 k-points, spin-polarised): 4 s on one H100 GPU.", "PBEsol+U relaxation (24 atoms, 105 k-points, spin-polarised, 5 steps): 11 s on 16 vCPUs (AMD EPYC).", "PBEsol+U single point with band energies (24 atoms, 160 k-points, bands at 179 k-points, spin-polarised): 31 s on 16 vCPUs (AMD EPYC).", "PBEsol+U single point with band energies (24 atoms, 160 k-points, bands at 5 k-points, spin-polarised): 3 s on one H100 GPU.", "PBEsol+U DFPT permittivity and Born charges with their ground state (24 atoms, 96 k-points, 720-point k-mesh for the field's response in a reduced basis, spin-polarised): 12 min on 32 vCPUs (Intel Xeon).", "phono3py and FourPhonon, phonon Boltzmann transport with three-phonon scattering and randomly sampled four-phonon processes, after a fit of force constants to given forces (12 atoms, 729 three-phonon q-points): 8.3 min on 16 vCPUs (AMD EPYC).", "Together these used 26 vCPU-hours and 7 s of an H100."]}}